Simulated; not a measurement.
{"formula": "CsLiZrCl6", "space_group": "P-31c", "property": "spin–orbit splittings at the band edges", "method": {"name": "r²SCAN with spin–orbit coupling", "program": "dft", "known_error": "In our tests on 11 semiconductors with no atom heavier than tellurium, r²SCAN's split-off energies were typically 5% under the measured ones (in Carrier and Wei, arXiv:cond-mat/0403409), while its gaps are usually too narrow, and its spin splittings have had only one test against measurement (Sakano et al., arXiv:1205.3005)."}, "notes": ["The bands, and so the gap, were made self-consistent with spin–orbit coupling, with no atom moved.", "The crystal has an inversion, which with time reversal keeps every level twofold, so no band's spins are split.", "The remaining notes are on the crystal's structure and ground state.", "The gap of a halide in r²SCAN+rVV10 is typically 25 to 35% too narrow, by our tests."], "values": {"r²SCAN_gap_without_the_coupling_eV": 4.21, "r²SCAN_gap_with_the_coupling_eV": 4.2, "valence_top_at": "M", "conduction_bottom_at": "Γ", "valence_spin_splitting_meV": 0, "valence_spin_splitting_coefficient_α_eV_Å": 0, "conduction_spin_splitting_meV": 0, "conduction_spin_splitting_coefficient_α_eV_Å": 0}, "structure": {"cell": {"a": 6.507, "c": 15.472}, "sites": [["Cs", "2b", 0, 0, 0], ["Li", "2c", "1/3", "2/3", 0.25], ["Zr", "2d", "2/3", "1/3", 0.25], ["Cl", "12i", 0.0082, 0.3736, 0.6574]], "relaxed_in": "r²SCAN+rVV10", "starting_structure": "a calculated one from the Alexandria database"}, "ground_state": {"method": "r²SCAN+rVV10", "program": "dft", "energy_above_hull_meV_per_atom": 47, "magnetic_order": "none"}, "notes_on_the_results": {"notes": ["Without the coupling, neither edge is a threefold level that lies clear of the other bands, so no split-off energy is given."]}, "run_times": {"this_property": ["r²SCAN single point, 2 runs (18 atoms): 10 s (32 k-points) and 16 s (75 k-points) on 4 vCPUs (Intel Xeon).", "r²SCAN single point with band energies (18 atoms, 32 k-points, bands at 19 k-points): 20 s on 16 vCPUs (Intel Xeon).", "r²SCAN single point with band energies (18 atoms, 32 k-points, bands at 8 k-points): 13 s on 4 vCPUs (Intel Xeon).", "r²SCAN+SOC single point with band energies (18 atoms, 32 k-points, with a search for the band edges over many further k-points): 7 s on 16 vCPUs (AMD EPYC).", "Together these used 9.8 vCPU-minutes."]}}